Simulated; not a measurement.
{"formula": "Sc8SnS4", "space_group": "I4/m", "property": "relaxed structure and formation energy", "method": {"name": "r²SCAN", "program": "dft", "known_error": "On compounds other than oxides and halides in our tests, it missed measured formation enthalpies by 0.06 eV per atom and volumes by 1.6% on average. Its competing phases and elements may have used any of our builds. Put on one zero, their energies agreed within 0.13 meV per atom in nine of ten, but about one magnetic run in fifty ended in another state."}, "notes": ["A learned potential took the relaxation's first steps, and DFT finished it. No distortion of lower symmetry was looked for, except any that an order of spins or orbitals brings, so the crystal may be unstable against one.", "The values with spin–orbit coupling rest on a further run, with no atom moved. All the others leave it out.", "The hull is built from a list of measured and predicted phases of these elements, in the same method. Most of those were relaxed by a learned potential and then loosely by DFT, which in a few left the potential's cell as it was.", "In our tests the cohesive energies of 22 transition metals missed by 0.4 eV per atom on average, and a compound carries its elements' errors in proportion.", "The states at the Fermi level are averaged over about 0.1 eV.", "A label such as Sc1 counts that element's sites, in the structure's order.", "The formation energy is relative to hcp Sc (ferromagnetic in r²SCAN, unlike the real metal; the moments lower that metal by about 40 meV per Sc atom), grey Sn and orthorhombic S₈.", "Our list of phases has no other structure of this formula, so none was compared."], "structure": {"cell": {"a": 12.139, "c": 3.637}, "sites": [["Sc", "8h", 0.0471, 0.3476, 0], ["Sc", "8h", 0.3334, 0.3712, 0], ["Sn", "2a", 0, 0, 0], ["S", "8h", 0.1553, 0.6893, 0]], "relaxed_in": "r²SCAN", "before_relaxation": {"source": "a calculated one from the Alexandria database", "space_group": "I4/m", "cell": {"a": 12.166, "c": 3.635}, "sites": [["Sc", "8h", 0.0466, 0.3469, 0], ["Sc", "8h", 0.3332, 0.3705, 0], ["Sn", "2a", 0, 0, 0], ["S", "8h", 0.1556, 0.6887, 0]]}}, "values": {"formation_energy_eV_per_atom": -1.357, "energy_above_hull_meV_per_atom": 105, "cohesive_energy_eV_per_atom": 5.0, "band_gap_eV": 0.0, "states_at_fermi_level_per_eV_per_atom": 0.42, "unenhanced_sommerfeld_coefficient_mJ_per_K2_per_mol_of_atoms": 0.99, "density_g_per_cm3": 3.76, "volume_Å3_per_atom": 20.62, "magnetic_order": "none", "formation_energy_with_spin_orbit_eV_per_atom": -1.357, "band_gap_with_spin_orbit_eV": 0.0, "states_at_fermi_level_with_spin_orbit_per_eV_per_atom": 0.42, "dimensions_of_bonding": 3, "is_polar": false, "nearest_neighbours_Å": {"Sc–S": 2.5, "Sc–Sn": 3.14}, "neighbours": {"Sc1": "3 S (1 at 2.50 and 2 at 2.51 Å) and 11 Sc at 3.29 to 3.64 Å", "Sc2": "3 S (2 at 2.54 and 1 at 2.63 Å), 2 Sn at 3.14 Å and 9 Sc at 3.49 to 3.64 Å", "Sn": "8 Sc at 3.14 Å and 2 Sn at 3.64 Å", "S": "6 Sc at 2.50 to 2.63 Å [SSc₆ octahedron, angles 82 to 101°]"}, "lowest_mixture_of_other_formulas": [{"formula": "ScS", "space_group": "P6_3/mmc", "share_of_atoms": 0.59, "formation_energy_eV_per_atom": -2.123, "structure_is_by_analogy": true}, {"formula": "Sc10Sn6S", "space_group": "P-31m", "share_of_atoms": 0.218, "formation_energy_eV_per_atom": -0.965, "structure_is_from": "our own calculations"}, {"formula": "Sc", "share_of_atoms": 0.192}], "energy_above_that_mixture_meV_per_atom": 105}, "notes_on_the_results": {"notes": ["Through its 3 S, Sc1 shares an edge with 1 Sc, and corners with 13 Sc (Sc–S–Sc 82 to 172°). Through its 3 S, Sc2 shares edges with 3 Sc, and corners with 9 Sc (Sc–S–Sc 87 to 172°). That count leaves out Sn.", "No lower state came from starting with parallel spins."]}, "run_times": {"relaxation_and_ground_state": ["The learned potential PET-MAD, first guess at the structure, which DFT may not use (13 atoms): 10 s on 4 vCPUs (AMD EPYC).", "r²SCAN single point, 4 runs (13 atoms): from 11 s (135 k-points, light settings) to 56 s (40 k-points, spin-polarised) on 4 vCPUs (Intel Xeon), summing to 2.2 min.", "r²SCAN single point (13 atoms, 324 k-points): 10 s on 16 vCPUs (AMD EPYC).", "r²SCAN relaxation (13 atoms, 135 k-points, 5 steps): 12 s on 16 vCPUs (Intel Xeon).", "r²SCAN single point with band energies (13 atoms, 192 k-points, bands at 114 k-points): 13 s on 16 vCPUs (AMD EPYC).", "r²SCAN single point with density of states (13 atoms, 81 k-points, 648-point k-mesh for the density of states): 9 s on 16 vCPUs (AMD EPYC).", "r²SCAN+SOC single point with density of states (13 atoms, 81 k-points, 648-point k-mesh for the density of states): 22 s on 16 vCPUs (AMD EPYC).", "Together these used 27 vCPU-minutes."]}}